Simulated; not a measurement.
{"formula": "Sb2Se3", "space_group": "P2_1/m", "property": "spin–orbit splittings at the band edges", "method": {"name": "r²SCAN with spin–orbit coupling", "program": "dft", "known_error": "In our tests on 11 semiconductors with no atom heavier than tellurium, r²SCAN's split-off energies were typically 5% under the measured ones (in Carrier and Wei, arXiv:cond-mat/0403409), while its gaps are usually too narrow, and its spin splittings have had only one test against measurement (Sakano et al., arXiv:1205.3005)."}, "notes": ["The bands, and so the gap, were made self-consistent with spin–orbit coupling, with no atom moved.", "The crystal has an inversion, which with time reversal keeps every level twofold, so no band's spins are split.", "Coordinates of k are in the reciprocal axes of the conventional cell."], "caution": "The crystal's structure or ground state is in some doubt; see the notes after the results.", "structure": {"cell": {"a": 6.317, "b": 3.997, "c": 11.278, "beta": 97.17}, "sites": [["Sb", "2e", 0.18, 0.25, 0.1252], ["Sb", "2e", 0.2367, 0.25, 0.4706], ["Se", "2e", 0.5888, 0.25, 0.3703], ["Se", "2e", 0.7721, 0.25, 0.0504], ["Se", "2e", 0.9334, 0.25, 0.7043]], "relaxed_in": "r²SCAN+rVV10", "starting_structure": "a calculated one from the Open Quantum Materials Database"}, "values": {"r²SCAN_gap_without_the_coupling_eV": 0.33, "r²SCAN_gap_with_the_coupling_eV": 0.24, "valence_top_at": "near k = (0.08, 0, −0.04)", "conduction_bottom_at": "zone-boundary point k = (0.5, 0, −0.5)", "valence_spin_splitting_meV": 0, "valence_spin_splitting_coefficient_α_eV_Å": 0, "conduction_spin_splitting_meV": 0, "conduction_spin_splitting_coefficient_α_eV_Å": 0}, "measured": ["Measured on Sb2Se3 (phase not stated): band gap 1.2 eV (direct, approximate value).", "Measured on Sb2Se3 (phase not stated): band gap 1.2 eV (direct, approximate)."], "ground_state": {"method": "r²SCAN+rVV10", "program": "dft", "energy_above_hull_meV_per_atom": 43, "magnetic_order": "none"}, "notes_on_the_results": {"notes": ["Without the coupling, neither edge is a threefold level that lies clear of the other bands, so no split-off energy is given.", "The remaining notes are on the crystal's structure and ground state.", "The crystal's relaxation moved far from the starting structure.", "The crystal lies 43 meV per atom above another structure of this formula, a measured one (COD 1537807) in space group Pnma, whose strongest bonds, judged by their lengths, form chains.", "In r²SCAN+rVV10, a gap as narrow as this crystal's is often half the real one, or less."]}, "run_times": {"this_property": ["r²SCAN single point, 2 runs (10 atoms): 7 s (36 k-points) and 13 s (144 k-points) on 4 vCPUs (AMD EPYC).", "r²SCAN single point with band energies (10 atoms, 80 k-points, bands at 150 k-points): 14 s on 16 vCPUs (AMD EPYC).", "r²SCAN single point with band energies (10 atoms, 80 k-points, bands at 21 k-points): 13 s on 4 vCPUs (AMD EPYC).", "r²SCAN+SOC single point with band energies (10 atoms, 60 k-points, with a search for the band edges over many further k-points): 16 s on 16 vCPUs (AMD EPYC).", "Together these used 10 vCPU-minutes."]}}